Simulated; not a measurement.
{"formula": "Zr3Ni2Pd2Sb4", "space_group": "Pm", "property": "electric field gradients and quadrupole couplings", "method": {"name": "r²SCAN", "program": "our DFT code", "known_error": "In our tests on 74 crystals, 83 quadrupole couplings of various elements lay typically 10% from the measured ones, and within 25% four times in five, though small ones can be far off."}, "notes": ["The gradients are for atoms at rest. Vzz is the tensor's principal value of largest size. A coupling is the size of eQVzz/h, for the isotope's tabulated quadrupole moment Q (Stone, IAEA, INDC(NDS)-0833, 2021). A site's number counts its element's sites in the structure's order.", "Spin–orbit coupling is left out, which can move the gradients at and beside Sb. In our tests it moved some heavy elements' by next to nothing, and Bi's in Bi₂Se₃ by over half."], "caution": "Some of these results are doubtful; see the notes after them.", "structure": {"cell": {"a": 6.915, "b": 4.145, "c": 7.688, "beta": 90.27}, "sites": [["Zr", "1a", 0, 0, 0], ["Zr", "1a", 0.477, 0, 0.9081], ["Zr", "1b", 0.5398, 0.5, 0.4968], ["Ni", "1a", 0.4023, 0, 0.2594], ["Ni", "1b", 0.623, 0.5, 0.1438], ["Pd", "1a", 0.8624, 0, 0.6337], ["Pd", "1b", 0.1738, 0.5, 0.7726], ["Sb", "1a", 0.2512, 0, 0.5667], ["Sb", "1a", 0.7736, 0, 0.3017], ["Sb", "1b", 0.2551, 0.5, 0.128], ["Sb", "1b", 0.7614, 0.5, 0.8313]], "relaxed_in": "r²SCAN", "starting_structure": "a calculated one from the Open Quantum Materials Database"}, "values": {"sites": {"Zr1": {"Vzz_1e21_V_per_m2": 3.45, "asymmetry": 0.94, "isotope": "91Zr", "quadrupole_coupling_size_MHz": 14.7, "highest_NQR_line_MHz": 3.93}, "Zr2": {"Vzz_1e21_V_per_m2": -2.22, "asymmetry": 0.44, "isotope": "91Zr", "quadrupole_coupling_size_MHz": 9.43, "highest_NQR_line_MHz": 2.73}, "Zr3": {"Vzz_1e21_V_per_m2": -5.35, "asymmetry": 0.86, "isotope": "91Zr", "quadrupole_coupling_size_MHz": 22.8, "highest_NQR_line_MHz": 6.16}, "Ni1": {"Vzz_1e21_V_per_m2": -1.76, "asymmetry": 0.2, "isotope": "61Ni", "quadrupole_coupling_size_MHz": 6.88, "highest_NQR_line_MHz": 3.46}, "Ni2": {"Vzz_1e21_V_per_m2": 3.1, "asymmetry": 0.17, "isotope": "61Ni", "quadrupole_coupling_size_MHz": 12.1, "highest_NQR_line_MHz": 6.1}, "Pd1": {"Vzz_1e21_V_per_m2": -2.96, "asymmetry": 0.5, "isotope": "105Pd", "quadrupole_coupling_size_MHz": 47.2, "highest_NQR_line_MHz": 13.6}, "Pd2": {"Vzz_1e21_V_per_m2": 3.23, "asymmetry": 0.65, "isotope": "105Pd", "quadrupole_coupling_size_MHz": 51.6, "highest_NQR_line_MHz": 14.5}, "Sb1": {"Vzz_1e21_V_per_m2": -4.73, "asymmetry": 0.51, "Vzz_axis": "along b", "isotope": "121Sb", "quadrupole_coupling_size_MHz": 62.2, "highest_NQR_line_MHz": 17.8}, "Sb2": {"Vzz_1e21_V_per_m2": -20.9, "asymmetry": 0.65, "Vzz_axis": "towards a neighbouring Zr", "isotope": "121Sb", "quadrupole_coupling_size_MHz": 274, "highest_NQR_line_MHz": 76.9}, "Sb3": {"Vzz_1e21_V_per_m2": 18.0, "asymmetry": 0.05, "Vzz_axis": "towards a neighbouring Pd", "isotope": "121Sb", "quadrupole_coupling_size_MHz": 236, "highest_NQR_line_MHz": 70.7}, "Sb4": {"Vzz_1e21_V_per_m2": 9.85, "asymmetry": 0.4, "Vzz_axis": "at 24° to its shortest bond (to Ni)", "isotope": "121Sb", "quadrupole_coupling_size_MHz": 129, "highest_NQR_line_MHz": 37.7}}}, "ground_state": {"method": "r²SCAN", "program": "our DFT code", "energy_above_hull_meV_per_atom": 108, "magnetic_order": "none"}, "notes_on_the_results": {"notes": ["By Löwdin's projections, Sb2's p orbital along the axis of Vzz holds 1.32 electrons, and the two across it 1.20 each on average; Sb3's p orbital along the axis of Vzz holds 1.15 electrons, and the two across it 1.27 each on average; Sb4's p orbital along the axis of Vzz holds 1.24 electrons, and the two across it 1.28 each on average. These counts move charge from anions to cations, so they compare only between sites with like neighbours, and to about 0.03 electron. In our tests an imbalance of under 0.2 electron followed the gradient poorly.", "The gradient at Pd1 and Pd2 is what is left of large parts that cancel. In our repeats of gradients over 0.3 × 10²¹ V/m² that passed our other checks, our DFT code's and VASP's sizes differed by over a quarter at 3 of 36 sites of Pd and 12 of 55 of Pt.", "The gradient at Ni1 and Ni2 is less sure than the known error says. In our repeats of gradients over 0.3 × 10²¹ V/m² that passed our other checks, our DFT code's and VASP's sizes differed by over a quarter at 17 of 48 sites of Ni and 12 of 44 of Ir, against 4% of all others.", "At Zr1, Zr2, Zr3, Ni1, Ni2, Pd1 and Pd2, a coarser mesh of k-points may change the gradient by up to a quarter, or by 0.04 × 10²¹ V/m² where it is small.", "Where the asymmetry is near 1, Vzz's sign and axis say little."]}, "run_times": {"this_property": ["Our DFT code, r²SCAN single point with electric field gradients, 2 runs (11 atoms): 27 s (384 k-points) and 59 s (840 k-points) on 16 vCPUs (AMD EPYC).", "Our DFT code, r²SCAN single point (11 atoms, 384 k-points): 34 s on 16 vCPUs (AMD EPYC).", "Together these used 32 vCPU-minutes."]}}